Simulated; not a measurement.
{"formula": "Be3Mn4Si3O12S", "space_group": "P-43n", "property": "relaxed structure and formation energy", "method": {"name": "r²SCAN+U (U = 1.7 eV on Mn)", "program": "dft", "known_error": "On oxides and halides with a U in our tests, it missed measured formation enthalpies by 0.03 eV per atom and volumes by 1% on average. Its competing phases and elements may have used any of our builds. Put on one zero, their energies agreed within 0.13 meV per atom in nine of ten, but about one magnetic run in fifty ended in another state."}, "notes": ["A learned potential took the relaxation's first steps, and DFT finished it. No distortion of lower symmetry was looked for, except any that an order of spins or orbitals brings, so the crystal may be unstable against one.", "The hull is built from a list of measured and predicted phases of these elements, in the same method. Most of those were relaxed by a learned potential and then loosely by DFT, which in a few left the potential's cell as it was.", "The energies of the metals with a U, and of O₂, F₂ and Cl₂, each have a shift that is fitted to measured formation enthalpies.", "Our list of phases has no other structure of this formula, so none was compared.", "In our tests on oxides, the gap in r²SCAN with a U missed measured ones by 0.5 eV on average, and was about as often too wide as too narrow.", "r²SCAN+U can choose the wrong magnetic order, or give one to a crystal that really has none."], "values": {"formation_energy_eV_per_atom": -2.695, "energy_above_hull_meV_per_atom": 0, "band_gap_eV": 3.88, "gap_is_direct": false, "least_direct_gap_eV": 3.9, "density_g_per_cm3": 3.23, "volume_Å3_per_atom": 12.41, "magnetic_order": "antiferromagnetic", "kind_of_order_is_decided_in_this_method": true, "net_moment_μB_per_formula_unit": 0.0, "dimensions_of_bonding": 3, "is_polar": false, "nearest_neighbours_Å": {"Be–O": 1.63, "Si–O": 1.63, "Mn–O": 2.07, "Mn–S": 2.46}, "neighbours": {"Be": "4 O at 1.63 Å [BeO₄ tetrahedron]", "Mn": "3 O at 2.07 Å and 1 S at 2.46 Å [MnO₃S tetrahedron, angles 103 to 116°]", "Si": "4 O at 1.63 Å [SiO₄ tetrahedron]", "O": "1 Si at 1.63 Å, 1 Be at 1.63 Å and 1 Mn at 2.07 Å", "S": "4 Mn at 2.46 Å"}, "shortest_distances_of_other_pairs_Å": {"Be–Si": 2.93, "Be–Mn": 3.15, "Mn–Si": 3.15}, "lowest_mixture_of_other_formulas": [{"formula": "Be2SiO4", "space_group": "R-3", "share_of_atoms": 0.457, "formation_energy_eV_per_atom": -3.096, "structure_is_from": "the Materials Project"}, {"formula": "Mn2SiO4", "space_group": "Pnma", "share_of_atoms": 0.457, "formation_energy_eV_per_atom": -2.529, "structure_is_from": "the Materials Project"}, {"formula": "MnS", "space_group": "F-43m", "share_of_atoms": 0.087, "formation_energy_eV_per_atom": -1.114, "structure_is_from": "the Materials Project"}], "energy_above_that_mixture_meV_per_atom": -31}, "measured": ["Measured: density 3.2 g/cm³ (helvine).", "Measured: density 3.25 g/cm³ (helvine, calculated from X-ray cell).", "Measured: density 3.32 g/cm³ (helvite).", "Measured: volume 12.14 Å³/atom (diffraction)."], "structure": {"cell": {"a": 8.296}, "sites": [["Be", "6c", 0.25, 0.5, 0], ["Mn", "8e", 0.171, 0.171, 0.171], ["Si", "6d", 0.25, 0, 0.5], ["O", "24i", 0.0828, 0.3589, 0.6414], ["S", "2a", 0, 0, 0]], "relaxed_in": "r²SCAN+U (U = 1.7 eV on Mn)", "before_relaxation": {"source": "a calculated one from the Materials Project", "space_group": "P-43n", "cell": {"a": 8.387}, "sites": [["Be", "6c", 0.25, 0.5, 0], ["Mn", "8e", 0.1713, 0.1713, 0.1713], ["Si", "6d", 0.25, 0, 0.5], ["O", "24i", 0.0818, 0.3583, 0.6416], ["S", "2a", 0, 0, 0]]}}, "notes_on_the_results": {"notes": ["Through its 4 O, Be shares corners with 4 Mn and 4 Si. Through its 3 O and 1 S, Mn shares corners with 3 Be, 3 Mn (Mn–S–Mn 109°) and 3 Si. Through its 4 O, Si shares corners with 4 Be and 4 Mn.", "The formation energy is relative to hcp Be, Mn's fitted energy, diamond Si, O₂'s fitted energy and orthorhombic S₈.", "The MnS in the mixture lies 29 meV per atom below its usual form, which is in space group Fm-3m (COD 9008675).", "The relaxed crystal is itself among the listed phases, one from the Materials Project, and the Materials Project or the COD lists a sample in its space group.", "Occupations of the d shells' natural orbitals, out of 1 for each spin, with U = 1.7 eV on Mn: Mn, majority 1.00 × 2, 0.99 × 3 and minority 0.07 × 3, 0.03 × 2.", "The band gap is indirect, from M to Γ. The least direct gap lies at Γ."]}, "run_times": {"relaxation_and_ground_state": ["The learned potential PET-OMat, first guess at the structure, which DFT may not use (46 atoms): 10 s on 4 vCPUs (Intel Xeon).", "r²SCAN+U single point, 3 runs (46 atoms, spin-polarised): from 20 s (16 k-points, light settings) to 84 s (3×3×3 k-mesh) on 4 vCPUs, summing to 2.1 min.", "r²SCAN+U single point, 24 runs (spin-polarised): from 8 s (46 atoms, 3×3×3 k-mesh, light settings) to 2.9 min (46 atoms, 5×5×5 k-mesh) on 16 vCPUs, summing to 13 min.", "r²SCAN+U relaxation (46 atoms, 3×3×3 k-mesh, spin-polarised, 5 steps): 61 s on 16 vCPUs (Intel Xeon).", "r²SCAN+U single point with band energies, 2 runs (46 atoms, 5×5×5 k-mesh, spin-polarised): 98 s (bands at 25 k-points) and 1.8 min (bands at 71 k-points) on 16 vCPUs.", "Together these used 4.7 vCPU-hours."]}}